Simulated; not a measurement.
{"formula": "RbFeF4", "space_group": "Pbcm", "property": "magnetic ordering temperature, exchange couplings and magnons", "method": {"name": "r²SCAN+U (U = 2.5 eV on Fe) fit to collinear orders' energies, with a classical Monte Carlo", "program": "The DFT code and UppASD 6.0.2", "known_error": "On oxides and fluorides with a U it was mostly too low, and came within a quarter of the measured ordering temperature for 7 of 9 in our first test but only 1 of 11 in a second, where it gave 0.1 to 2 times the measured one, and it was far too high for a ferromagnetic iodide."}, "notes": ["The couplings are from the energies of collinear orders, with the relaxed crystal held. 14 runs were made, in cells of up to 48 atoms. The k-meshes have 18 to 36 points.", "The magnons are from linear spin-wave theory without anisotropy.", "The Curie–Weiss temperature is much rougher than an ordering temperature, and can have the wrong sign where couplings compete.", "A coupling's neighbours are the number of such pairs that an atom of its first site has, on average.", "With the same couplings, quantum spins S would have mean-field and Curie–Weiss temperatures (S + 1)/S times as large as these classical ones.", "With a U the couplings and magnons may still be too strong. Classical spins order too low, which can hide that in the temperature.", "The remaining notes are on the crystal's structure and ground state.", "In our tests on five chlorides and bromides, the gap in r²SCAN with a U was up to 1.5 eV too narrow. We have tested no fluoride, whose gap may be several eV too narrow.", "r²SCAN+U can choose the wrong magnetic order, or give one to a crystal that really has none."], "caution": "Some of these results are doubtful; see the notes after them.", "values": {"neel_temperature_K": 139, "mean_field_temperature_K": 304, "curie_weiss_temperature_K": -310, "model_keeps_the_order": true, "magnon_bandwidth_meV": 31, "fastest_magnon_speed_km_per_s": 14, "slowest_magnon_speed_km_per_s": 1.7, "mean_spins_with_what_they_induce_μB": {"Fe": 5.0}, "chief_couplings": [{"pair": "Fe–Fe", "distance_Å": 3.83, "neighbours": 2, "spins": "opposed", "J_meV": -18.3}, {"pair": "Fe–Fe", "distance_Å": 3.86, "neighbours": 2, "spins": "opposed", "J_meV": -21.3}, {"pair": "Fe–Fe", "distance_Å": 5.44, "neighbours": 4, "spins": "parallel", "J_meV": -0.12}, {"pair": "Fe–Fe", "distance_Å": 6.21, "neighbours": 2, "spins": "opposed", "J_meV": -0.12}, {"pair": "Fe–Fe", "distance_Å": 7.67, "neighbours": 2, "spins": "parallel", "J_meV": -0.15}]}, "measured": ["The measured magnetic order is antiferromagnetic (quoted by Eibschütz et al., Solid State Communications, 1972).", "A real order can be non-collinear, or repeat over a longer distance than any of the few arrangements that are calculated.", "Measured on RbFeF4 (phase not stated): Néel temperature 133 K (single crystal, Mössbauer spectroscopy).", "Measured on RbFeF4 (phase not stated): Néel temperature 133.4 K."], "structure": {"cell": {"a": 6.206, "b": 7.67, "c": 7.715}, "sites": [["Rb", "4d", 0.4864, 0.2053, 0.25], ["Fe", "4a", 0, 0, 0], ["F", "4c", 0.0875, 0.25, 0], ["F", "4d", 0.069, 0.514, 0.25], ["F", "8e", 0.2873, 0.5568, 0.5463]], "relaxed_in": "r²SCAN+U (U = 2.5 eV on Fe)", "starting_structure": "a measured one from the Crystallography Open Database"}, "ground_state": {"method": "r²SCAN+U", "program": "dft", "energy_above_hull_meV_per_atom": 0, "magnetic_order": "antiferromagnetic"}, "notes_on_the_results": {"notes": ["They are fitted to E = −Σ J e·e over pairs of unit vectors, so a positive J favours parallel spins. There are 7 couplings, out to 7.7 Å, which take in those of longer bonds. Of the couplings, 2 are too small to tell from none, and taken as none. The fit misses the energies by 0.01 meV per spin, where those energies span 79 meV per spin.", "All of one atom's couplings add up to: Fe +78.6 meV. In such a sum each counts as positive where it favours this order. In the model, parallel spins lie 79 meV per spin above this order, with the structure held.", "In the model this order is stable against every small turn, so no spiral, canting or other order lies lower.", "In one direction its order has next to no stiffness, since its layers or chains are hardly coupled or since couplings cancel, and a lone layer or chain of such spins never quite orders. So the Monte Carlo's figure is only an estimate: the temperature at which the order spreads across the finite sample that was simulated, or across one of its layers. Whether and where the real crystal orders would depend on its anisotropy and on quantum fluctuations, which are left out."]}, "run_times": {"this_property": ["r²SCAN+U single point, 13 runs (spin-polarised): from 10 s (24 atoms, 36 k-points) to 24 s (48 atoms, 3×3×3 k-mesh) on 16 vCPUs (AMD EPYC), summing to 3.2 min.", "r²SCAN+U single point (24 atoms, 36 k-points, spin-polarised): 23 s on 4 vCPUs (AMD EPYC).", "UppASD, classical Heisenberg Monte Carlo temperature scan with the model's ground state and spin waves (8 spins and 48 couplings per cell, supercells of some thousands of spins): 64 s on 16 vCPUs (AMD EPYC).", "Together these used 70 vCPU-minutes."]}}